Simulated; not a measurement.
{"formula": "CsTl2NbBr8", "space_group": "P2/m", "property": "effective masses", "method": {"name": "r²SCAN+rVV10 without spin–orbit coupling or phonons, as the bare bands' conductivity masses, averaged over each edge's carriers at 300 K", "program": "The DFT code and BoltzTraP2 26.3.1", "known_error": "In our tests against HSE06 with spin–orbit coupling, r²SCAN's mean masses were 8% off for the electrons of 12 semiconductors and 13% off for the holes of nine, which were mostly too light."}, "notes": ["A carrier's mass is the harmonic mean over directions.", "The distance to the next band is the least at one k-point, among the states within 0.1 eV of the edge.", "Coordinates of k are in the reciprocal axes of the conventional cell."], "caution": "The crystal's structure or ground state is in some doubt; see the notes after the results.", "structure": {"cell": {"a": 6.255, "b": 10.028, "c": 7.466, "beta": 115.7}, "sites": [["Cs", "1a", 0, 0, 0], ["Tl", "2k", 0, 0.2293, 0.5], ["Nb", "1b", 0, 0.5, 0], ["Br", "2m", 0.3384, 0, 0.7], ["Br", "2n", 0.2204, 0.5, 0.7884], ["Br", "4o", 0.2755, 0.3203, 0.2223]], "relaxed_in": "r²SCAN+rVV10", "starting_structure": "a calculated one from the Alexandria database"}, "values": {"electron_mass_mₑ": 2.2, "electron_masses_by_direction_mₑ": {"at 8° from the normal to the ab plane": 1.3, "at 8° from a": 2.1, "along b": 6.8}, "electron_density_of_states_mass_mₑ": 3.9, "effective_density_of_conduction_states_at_300_K_per_cm3": 1.9e+20, "conduction_bottom_at": "zone-boundary point k = (0.5, 0.5, 0)", "distance_to_the_next_conduction_band_eV": 0.03, "hole_mass_mₑ": 0.9, "hole_masses_by_direction_mₑ": {"at 2° from c": 0.51, "along b": 0.75, "at 2° from the normal to the bc plane": 20}, "hole_density_of_states_mass_mₑ": 1.7, "effective_density_of_valence_states_at_300_K_per_cm3": 5.6e+19, "valence_top_at": "zone-boundary point k = (0.5, 0, 0)", "distance_to_the_next_valence_band_eV": 0.56}, "ground_state": {"method": "r²SCAN+rVV10", "program": "dft", "energy_above_hull_meV_per_atom": 73, "magnetic_order": "none"}, "notes_on_the_results": {"notes": ["The remaining notes are on the crystal's structure and ground state.", "At its size, the gap in r²SCAN+rVV10 is typically 20 to 40% too narrow, by our tests, and can be under half the real one."]}, "run_times": {"this_property": ["r²SCAN+rVV10 single point with band energies, 6 runs (12 atoms, 60 k-points): from 7 s (bands at 29 k-points) to 31 s (bands at 320 k-points) on 16 vCPUs (Intel Xeon), summing to 1.9 min.", "BoltzTraP2, band interpolation and Boltzmann transport (12 atoms, 5 bands, 574 irreducible k-points): 18 s on 4 vCPUs (AMD EPYC).", "Together these used 31 vCPU-minutes."]}}